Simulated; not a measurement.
{"formula": "VW4O12", "space_group": "Fmmm", "property": "orbital make-up of the electronic states", "method": {"name": "r²SCAN+U (U = 1 eV on V and 3 eV on W), with Löwdin's projections of the states", "program": "our DFT code", "known_error": "In our tests on eleven compounds of Cr to Ni, VASP's U, which acts on other orbitals than our DFT code's, gave the d states 1 to 9 points more of the valence edge, in one made the lowest empty state another band's, and moved the d states' centre up by up to 0.4 eV and the anion's p down by up to 0.6 in the five where those were compared, while another choice of orbitals often changes a share by 10 to 60% of itself."}, "notes": ["Our DFT code projects the states on free atoms' orbitals, made orthogonal by Löwdin's method, and our own script averages over energy, so counts and shares are approximate.", "A shell's centre is the mean energy of the middle 80% of its filled states, over all its element's atoms, and its marks are the means around their 10% and 90% points. Its count includes its share of the bonds, so a formally empty shell has one too.", "What a shell has below the lowest energy that is counted, as in the 2s bands of N, O and F, is left out, so its count can be short.", "Energies are from the Fermi level, and states are counted down to −12 eV. A shell may have gaps between its marks, so its centre is a mean and needn't be a level. Weight in a distant band can pull a mark far out, and the centre too.", "The U lowers the filled states of the shell that it acts on and raises the empty ones, so these figures depend on its size.", "Densities of states are of both spins, and are converged to about 5%, except beside narrow peaks and in dips. Those at the Fermi level are averaged over about 0.1 eV, so beside a steep edge they take in its tail.", "The rest of the states lies in shells that aren't named, such as most elements' outer s, or in no orbital, as between the atoms. Most metals' empty p shells aren't projected on, so their neighbours' counts and shares take in part of that weight.", "These states are calculated without spin–orbit coupling, which would split W 5d.", "The remaining notes are on the crystal's structure and ground state.", "The magnetic orders were compared without spin–orbit coupling, which is strong on W, and can change which is lowest.", "r²SCAN+U can choose the wrong magnetic order, or give one to a crystal that really has none.", "With a U, an order of the d orbitals can distort a crystal far more than it really does."], "caution": "The crystal's structure or ground state is in some doubt; see the notes after the results.", "structure": {"cell": {"a": 7.252, "b": 10.361, "c": 11.047}, "sites": [["V", "4a", 0, 0, 0], ["W", "8d", 0.25, 0, 0.25], ["W", "8e", 0.25, 0.25, 0], ["O", "8h", 0, 0.3063, 0], ["O", "8i", 0, 0, 0.2993], ["O", "32p", 0.1804, 0.1213, 0.1158]], "relaxed_in": "r²SCAN+U (U = 1 eV on V and 3 eV on W)", "starting_structure": "a calculated one from the Alexandria database"}, "values": {"filled_shells": {"V 3d": {"electrons_per_atom": 3.1, "centre_eV": -3.57, "lower_mark_eV": -6.9, "upper_mark_eV": -2.0}, "W 5d": {"electrons_per_atom": 3.2, "centre_eV": -6.14, "lower_mark_eV": -8.7, "upper_mark_eV": -1.2}, "O 2p": {"electrons_per_atom": 4.9, "centre_eV": -5.4, "lower_mark_eV": -8.2, "upper_mark_eV": -3.3}}, "states_at_the_fermi_level_per_eV_per_atom": 0.069, "mean_states_per_eV_per_atom_in_ranges_from_the_fermi_level": {"−1.5 to 0 eV": 0.094, "−0.3 to 0 eV": 0.082, "0 to 0.3 eV": 0.067, "0 to 1.5 eV": 0.4}, "shares_at_the_fermi_level_percent": {"W 5d": 78, "O 2p": 18, "V 3d": 2, "the rest": 2}, "states_at_the_fermi_level_per_eV_per_atom_of_its_element": {"V 3d": 0.022, "W 5d": 0.23, "O 2p": 0.018}}, "ground_state": {"method": "r²SCAN+U", "program": "our DFT code", "energy_above_hull_meV_per_atom": 98, "magnetic_order": "antiferromagnetic", "kind_of_order_is_decided_in_this_method": false}, "notes_on_the_results": {"notes": ["Within 1.5 eV of the Fermi level the density of states, per eV and atom and averaged over about 0.1 eV, is highest (0.77) at +1.35 eV. Within 1.5 eV of the Fermi level it is lowest (0.065) at −0.80 eV.", "The remaining notes are on the crystal's structure and ground state.", "The crystal's relaxation began in space group I4/mmm with 17 atoms in the primitive cell, and didn't keep that symmetry.", "The magnetic order is undecided, since the lowest states are too close to rank with confidence.", "The electrons with a U may settle in several states, and this is the lowest that a search found in this cell.", "The crystal comes out as a metal with its U, which suits insulators: a U favours moments, and an order of charges or orbitals that would open a gap can be missed."]}, "run_times": {"this_property": ["Our DFT code, r²SCAN+U single point with density of states (34 atoms, 144 k-points, 847-point k-mesh for the density of states, spin-polarised): 2.8 min on 16 vCPUs (AMD EPYC)."]}}